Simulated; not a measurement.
{"formula": "BaAlF5", "space_group": "P2_12_12_1", "property": "surface energy and band edges", "of": {"face": "(1 0 0)", "termination": "F, with F at 0.66 Å, F at 0.77 Å and F at 1.26 Å beneath it as cut"}, "method": {"name": "r²SCAN on a slab, with HSE06 for the band edges that are marked so", "program": "dft", "known_error": "In our tests on ten faces, ionisation energies were on average 0.4 eV off in HSE06 and 0.8 in r²SCAN, and up to 1.1 and 1.7 too low (MgO), and seven faces' affinities 0.3 and 0.4 eV off on average, and up to 0.9 and 1.2; the surface energy is untested."}, "notes": ["Those differ slightly, which adds to the error of any difference between the runs, and can by itself fail a check.", "The band edges are the crystal's own, and leave out the face's states in the gap.", "The cut isn't flat, but goes round some atoms.", "The cut breaks 15.6 Ba–F (2.64 to 2.94 Å) and 2.6 Al–F (1.87 Å) bonds per nm², for the two new faces together.", "The slab is bare and stoichiometric. A learned potential (PET-OMat) chose its cut and starting positions, from which r²SCAN relaxed it, with its middle held. A reconstruction may have been missed.", "The remaining notes are on the crystal's structure and ground state.", "The gap of a halide in r²SCAN is typically 25 to 35% too narrow, by our tests."], "caution": "Some of these results are doubtful; see the notes after them.", "structure": {"cell": {"a": 4.873, "b": 5.625, "c": 13.695}, "sites": [["Ba", "4a", 0.2272, 0.1592, 0.3422], ["Al", "4a", 0.1787, 0.1492, 0.0841], ["F", "4a", 0.0269, 0.8444, 0.4988], ["F", "4a", 0.0495, 0.8999, 0.0197], ["F", "4a", 0.1074, 0.6492, 0.3318], ["F", "4a", 0.15, 0.0484, 0.667], ["F", "4a", 0.2008, 0.5954, 0.6483]], "relaxed_in": "r²SCAN", "starting_structure": "a measured one from the Crystallography Open Database", "slab": {"atoms": 140, "thickness_A": 24.4, "surface_cell": {"a": 5.63, "b": 13.69, "gamma": 90.0}}}, "values": {"surface_energy_J_per_m2": 0.55, "ionisation_energy_eV": 9.43, "electron_affinity_eV": 0.73, "ionisation_energy_hse06_eV": 10.55, "electron_affinity_hse06_eV": 0.54, "gap_at_face_eV": 7.39, "filled_surface_states_above_valence_top_eV": 0.7, "empty_surface_states_below_conduction_bottom_eV": 0.61, "tensile_surface_stress_averaged_over_directions_N_per_m": 0.6, "outer_atoms_move_out_from_slab_middle_A": {"F": -0.16}}, "ground_state": {"method": "r²SCAN", "program": "dft", "energy_above_hull_meV_per_atom": 0, "magnetic_order": "none"}, "notes_on_the_results": {"notes": ["The lowest of the face's empty states lies only 1.34 eV under the vacuum level, and so may reach well outside the face.", "The gap is wider than any in our tests, so the band edges may be off by more than in those."]}, "run_times": {"this_property": ["The learned potential PET-OMat, first guess at the structure, which DFT may not use (28 atoms): 10 s on 4 vCPUs (Intel Xeon).", "The learned potential PET-OMat, screening and relaxations of candidate slabs, 4 runs: from 65 s (at most 128 atoms, 1 face) to 8.1 min (at most 128 atoms, 13 faces) on 16 vCPUs, summing to 16 min.", "r²SCAN relaxation in a fixed cell, 5 runs (cell with vacuum): from 17 s (28 atoms, 12 k-points, 5 steps) to 3.0 min (140 atoms, 6 k-points, 6 steps) on 16 vCPUs, summing to 9.2 min.", "r²SCAN relaxation in a fixed cell (84 atoms, 6 k-points, cell with vacuum, 8 steps): 6 s on one H100 GPU.", "r²SCAN single point, 6 runs: from 25 s (28 atoms, 9 k-points, cell with vacuum) to 1.9 min (84 atoms, 6 k-points, cell with vacuum) on 4 vCPUs, summing to 5.6 min.", "r²SCAN single point, 6 runs (cell with vacuum): from 21 s (84 atoms, 2 k-points) to 2.1 min (140 atoms, 8 k-points) on 16 vCPUs, summing to 5.9 min.", "r²SCAN single point with band energies, 3 runs (cell with vacuum): from 1.9 min (56 atoms, 20 k-points, bands at 28 k-points) to 7.2 min (140 atoms, 8 k-points, bands at 18 k-points) on 16 vCPUs (AMD EPYC), summing to 14 min.", "r²SCAN single point with band energies (28 atoms, 18 k-points, bands at 1 k-point): 22 s on 4 vCPUs (AMD EPYC).", "HSE06 single point (28 atoms, 18 k-points): 24 s on 16 vCPUs (AMD EPYC).", "HSE06 single point, 2 runs (cell with vacuum): 3.1 min (28 atoms, 9 k-points) and 32 min (84 atoms, 3 k-points) on 16 vCPUs (AMD EPYC).", "HSE06 single point (84 atoms, 2 k-points, cell with vacuum): 13 min on 32 vCPUs (AMD EPYC).", "Together these used 29 vCPU-hours and 6 s of an H100.", "These runs were for 3 cuts of its faces together."]}}